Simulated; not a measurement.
{"formula": "Y2PtIn3", "space_group": "Pmm2", "property": "orbital make-up of the electronic states", "method": {"name": "r²SCAN, with Löwdin's projections of the states", "program": "our DFT code", "known_error": "In our tests on 61 crystals, our DFT code and VASP agreed within 0.05 eV on a centre and 1 point on a share nine times in ten, but another choice of orbitals often changes a share by 10 to 60% of itself, and typically moves a centre by 0.1 eV, or by 0.3 for an early metal's d and 0.7 for a metal's p."}, "notes": ["Our DFT code projects the states on free atoms' orbitals, made orthogonal by Löwdin's method, and our own script averages over energy, so counts and shares are approximate.", "A shell's centre is the mean energy of the middle 80% of its filled states, over all its element's atoms, and its marks are the means around their 10% and 90% points. Its count includes its share of the bonds, so a formally empty shell has one too.", "Energies are from the Fermi level, and states are counted down to −12 eV, or −17 for Y 4d, In 5s and In 5p. A shell may have gaps between its marks, so its centre is a mean and needn't be a level. Weight in a distant band can pull a mark far out, and the centre too.", "Densities of states are of both spins, and are converged to about 5%, except beside narrow peaks and in dips. Those at the Fermi level are averaged over about 0.1 eV, so beside a steep edge they take in its tail.", "The rest of the states lies in shells that aren't named, such as most elements' outer s, or in no orbital, as between the atoms. Most metals' empty p shells aren't projected on, so their neighbours' counts and shares take in part of that weight.", "The d shell of Y is wide enough to take in part of the neighbours' states, so its weight in the filled states and at the Fermi level can be too high.", "These states are calculated without spin–orbit coupling, which would split In 5p and Pt 5d."], "values": {"filled_shells": {"Y 4d": {"electrons_per_atom": 2.0, "centre_eV": -2.43, "lower_mark_eV": -6.1, "upper_mark_eV": -0.4}, "Pt 5d": {"electrons_per_atom": 9.0, "centre_eV": -3.31, "lower_mark_eV": -4.3, "upper_mark_eV": -2.0}, "In 5s": {"electrons_per_atom": 1.1, "centre_eV": -6.34, "lower_mark_eV": -8.4, "upper_mark_eV": -2.5}, "In 5p": {"electrons_per_atom": 2.3, "centre_eV": -2.87, "lower_mark_eV": -6.6, "upper_mark_eV": -0.7}}, "states_at_the_fermi_level_per_eV_per_atom": 0.5, "mean_states_per_eV_per_atom_in_ranges_from_the_fermi_level": {"−1.5 to 0 eV": 0.47, "−0.3 to 0 eV": 0.41, "0 to 0.3 eV": 0.55, "0 to 1.5 eV": 0.48}, "shares_at_the_fermi_level_percent": {"Y 4d": 52, "In 5p": 29, "Pt 5d": 8, "In 5s": 3, "the rest": 7}, "states_at_the_fermi_level_per_eV_per_atom_of_its_element": {"Y 4d": 0.78, "Pt 5d": 0.24, "In 5s": 0.034, "In 5p": 0.29}}, "structure": {"cell": {"a": 3.659, "b": 4.771, "c": 8.238}, "sites": [["Y", "1a", 0, 0, 0], ["Y", "1b", 0, 0.5, 0.4415], ["Pt", "1c", 0.5, 0, 0.2913], ["In", "1c", 0.5, 0, 0.6185], ["In", "1d", 0.5, 0.5, 0.1356], ["In", "1d", 0.5, 0.5, 0.7959]], "relaxed_in": "r²SCAN", "starting_structure": "a calculated one from the Alexandria database"}, "ground_state": {"method": "r²SCAN", "program": "our DFT code", "energy_above_hull_meV_per_atom": 108, "magnetic_order": "none"}, "notes_on_the_results": {"notes": ["Within 1.5 eV of the Fermi level the density of states, per eV and atom and averaged over about 0.1 eV, is highest (0.61) at −1.40 eV. Within 1.5 eV of the Fermi level it is lowest (0.37) at −0.30 eV."]}, "run_times": {"this_property": ["Our DFT code, r²SCAN single point with density of states (6 atoms, 400 k-points, 2,016-point k-mesh for the density of states): 46 s on 16 vCPUs (Intel Xeon)."]}}